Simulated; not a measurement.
{"formula": "YScO3", "space_group": "Ibca", "property": "band gap", "method": {"name": "HSE06, without phonons or spin–orbit coupling, but for the values that name the coupling", "program": "dft"}, "notes": ["HSE06's band edges were sought on its k-mesh, at points where the ground state's bands lie at or near their edges, and where its own levels pointed to a narrower gap. So a place that symmetry doesn't fix is usually taken from those bands, and is only rough.", "Coordinates of k are in the reciprocal axes of the conventional cell."], "caution": "The crystal's structure or ground state is in some doubt; see the notes after the results.", "structure": {"cell": {"a": 10.187, "b": 10.213, "c": 10.293}, "sites": [["Y", "8d", 0.25, 0.0322, 0], ["Y", "8e", 0, 0.25, 0.0361], ["Sc", "8b", 0.25, 0.25, 0.25], ["Sc", "8c", 0.4626, 0, 0.25], ["O", "16f", 0.1098, 0.1505, 0.8744], ["O", "16f", 0.1163, 0.1082, 0.1616], ["O", "16f", 0.1577, 0.1224, 0.6182]], "relaxed_in": "r²SCAN", "starting_structure": "an ordered model of a disordered alloy, made by putting other elements into a structure from the Materials Project or the Crystallography Open Database and relaxing it with the learned potential PET-OMat"}, "values": {"band_gap_eV": 5.62, "gap_type": "indirect, but nearly direct", "valence_top_at": "near k = (0, 0, 0.35)", "conduction_bottom_at": "Γ", "least_direct_gap_eV": 5.63, "least_direct_gap_at": "Γ", "band_gap_with_spin_orbit_eV": 5.61}, "measured": ["Measured on YScO3 (phase not stated): band gap 5.8 eV (film, co-sputtered on Ge)."], "ground_state": {"method": "r²SCAN", "program": "dft", "energy_above_hull_meV_per_atom": 38, "band_gap_eV": 4.54, "magnetic_order": "none"}, "notes_on_the_results": {"notes": ["At their nearest, the two edges' k-points lie 0.22 Å⁻¹ apart.", "The gap with spin–orbit coupling is HSE06's, less the 0.01 eV that the coupling takes from the gap in r²SCAN on this structure.", "The remaining notes are on the crystal's structure and ground state.", "Another structure of this formula, one from the Materials Project in space group Pnma, lies 23 meV per atom below the crystal."], "on_the_method": {"known_error": "In our tests on crystals other than halides to which it gave 4 to 6 eV, HSE06 missed 14 measured band gaps by 0.4 eV on average, nearly always too narrow, and 28 edges of absorption by as much, either way."}}, "run_times": {"this_property": ["HSE06 single point with band energies (40 atoms, 16 k-points, bands at 5 k-points): 56 s on 16 vCPUs (AMD EPYC).", "r²SCAN+SOC single point with band energies (40 atoms, 3×3×3 k-mesh, with a search for the band edges over many further k-points): 39 s on 16 vCPUs (AMD EPYC).", "Together these used 25 vCPU-minutes.", "Of these, the runs added for a study of the band edges with spin–orbit coupling (methods run: r²SCAN+SOC) used 10 vCPU-minutes.", "A calculation may also rest on runs that weren't added for it."]}}